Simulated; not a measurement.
{"formula": "Cr2CoRh", "space_group": "I4/mmm", "property": "magnetic ground state among collinear orders", "method": {"name": "r²SCAN", "program": "dft", "known_error": "On metals of V to Ni other than oxides and halides in our tests, it told rightly whether a magnet has a net moment or is an antiferromagnet in 82 of 96, made strong magnets' net moments 14% too large on average, and gave moments to 13 of 22 that have no magnetic order. Its competing phases and elements may have used any of our builds. Put on one zero, their energies agreed within 0.13 meV per atom in nine of ten, but about one magnetic run in fifty ended in another state."}, "notes": ["The moments are spins alone, and a site's is that within a sphere whose radius is about 0.4 of its atom's shortest bond.", "r²SCAN puts the magnetic metals Cr, Fe and Co too low in energy beside many of their compounds, so one that has been made can seem unstable, most of all where that element is among its competing phases.", "Plain r²SCAN's moments in the antiferromagnetic metals that we tested were about right where the measured ones are large, but 1 to 2 μB too high where those are about 2 μB or less. Plain r²SCAN also gives moments, small or large, to many metals that have no magnetic order.", "r²SCAN's large moments on Cr made several metals' volumes over 5% too large in our tests."], "caution": "Some of these results are doubtful; see the notes after them.", "values": {"magnetic_order": "antiferromagnetic", "kind_of_order_is_decided_in_this_method": true, "net_moment_μB_per_formula_unit": 0.0, "site_moments_μB": {"Cr": [2.77, -2.77], "Co": [1.75, -1.75], "Rh": [0.18, -0.18]}, "list_of_orders": [{"order": "the ground state's order (spins opposed in all of the Cr–Cr pairs at 2.59 Å, half of the Co–Cr pairs at 2.66 Å and none of the Cr–Cr pairs at 3.85 Å)", "energy_meV_per_magnetic_atom": -399}, {"order": "spins opposed in all of the Cr–Cr pairs at 2.59 Å, half of the Co–Cr pairs at 2.66 Å and all of the Cr–Cr pairs at 3.85 Å", "energy_meV_per_magnetic_atom": -267}, {"order": "spins opposed in half of the Cr–Cr pairs at 2.59 Å, half of the Co–Cr pairs at 2.66 Å and none of the Cr–Cr pairs at 3.85 Å", "energy_meV_per_magnetic_atom": -163}, {"order": "Co opposed to Cr (spins opposed in none of the Cr–Cr pairs at 2.59 Å, all of the Co–Cr pairs at 2.66 Å and none of the Cr–Cr pairs at 3.85 Å)", "energy_meV_per_magnetic_atom": -83}, {"order": "parallel spins", "energy_meV_per_magnetic_atom": 0}]}, "structure": {"cell": {"a": 3.665, "c": 7.692}, "sites": [["Cr", "4d", 0, 0.5, 0.25], ["Co", "2a", 0, 0, 0], ["Rh", "2b", 0, 0, 0.5]], "relaxed_in": "r²SCAN", "starting_structure": "a calculated one from the Alexandria database"}, "ground_state": {"method": "r²SCAN", "program": "dft", "energy_above_hull_meV_per_atom": 113}, "notes_on_the_results": {"notes": ["By their coarse meshes of k-points, the list's energies can be several meV off.", "Spins are opposed in all of the Cr–Cr pairs at 2.59 Å and in half of the Co–Cr pairs at 2.66 Å. The spins form alternating (100) layers, 1.8 Å apart.", "This is the lowest state found from 21 collinear starts. The list's distances and energies, per Cr or Co atom, are from rougher runs with fewer k-points, on one structure close to the final one. With the two compared states relaxed and with the full k-points, this state lies 252 meV per Cr or Co atom below the state that parallel spins led to. Some spins of a parallel start turned over by themselves, so there is no relaxed parallel state to compare with. The list leaves out further states, from −85 up.", "In its magnetic order, a distortion strains the crystal by up to 0.8%, which is averaged out in the structure that is given."]}}